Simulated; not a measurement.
{"formula": "Sc4Mg3Cu", "space_group": "P4/mmm", "property": "phonon-limited electrical resistivity", "method": {"name": "An attempt at harmonic phonons and their coupling to the electrons by linear response in r²SCAN, without spin–orbit coupling", "program": "dft", "known_error": "In our tests, several metals that have been made had an imaginary phonon in PBEsol, and of the 48 that didn't, three had one in r²SCAN."}, "structure": {"cell": {"a": 3.255, "c": 16.517}, "sites": [["Sc", "2g", 0, 0, 0.1351], ["Sc", "2g", 0, 0, 0.4056], ["Mg", "1c", 0.5, 0.5, 0], ["Mg", "2h", 0.5, 0.5, 0.2682], ["Cu", "1d", 0.5, 0.5, 0.5]], "relaxed_in": "r²SCAN", "starting_structure": "a calculated one from the Alexandria database"}, "values": {"resistivity_300K_microohm_cm": null}, "ground_state": {"method": "r²SCAN", "program": "dft", "energy_above_hull_meV_per_atom": 19, "magnetic_order": "none"}, "notes_on_the_results": {"notes": ["No value is given. In r²SCAN it has an imaginary harmonic phonon, of 1.3i meV at q = (0.5, 0.25, 0) in the reciprocal axes of the cell that is given, which is small enough to be an error of the meshes or the functional. In that phonon, Cu has 83% of the atoms' mean square displacement and Sc 16%. That displacement is 95% in the plane of a and b. Of the mean square motion between Cu and its nearest neighbours (Sc), 15% is along the bonds and the rest across them. There were 2 runs, in which the phonons' mesh, the k-points and the Fermi surface's mesh stood for supercells of the following widths. At 13, 39 and 104 Å, a calculated phonon was imaginary, at 1.0i meV. At 13, 52 and 104 Å, a calculated phonon was imaginary, at 1.3i meV."]}, "run_times": {"this_property": ["r²SCAN single point, 2 runs (8 atoms): 4 s (50 k-points) and 8 s (484 k-points) on 4 vCPUs.", "r²SCAN relaxation (8 atoms, 256 k-points, 2 steps): 9 s on 4 vCPUs (AMD EPYC 9R45).", "r²SCAN DFPT electron–phonon coupling with its ground state, Boltzmann resistivity and Eliashberg equations, completed despite an imaginary phonon, 2 runs (8 atoms, 16-point q-mesh, 8,192-point fine k- and q-mesh): 7.0 min (1,024 k-points) and 8.5 min (432 k-points) on 60 vCPUs.", "Together these used 15 vCPU-hours."]}}